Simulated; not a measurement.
{"formula": "Mn3Al2Si3O12", "space_group": "Ia-3d", "property": "relaxed structure and ground state", "method": {"name": "r²SCAN+D3", "program": "dft", "in_general": "The crystal is relaxed with density functional theory in a plane-wave PAW code, using r²SCAN+D3, with spin. That is r²SCAN, a meta-GGA functional, with the D3(BJ) correction for dispersion forces. DFT starts from a learned potential's guess (PET-MAD or PET-OMat) where that lies near the starting structure, and from the starting structure too where the guess goes far. A few collinear magnetic orders are tried wherever a moment survives, and the relaxation keeps the starting symmetry unless such an order lowers it. All this is at 0 K, for perfectly ordered crystals, without zero-point energy, spin–orbit coupling or a Hubbard U. D3 adds an attraction between pairs of atoms, whose strength goes by their elements and their numbers of neighbours. It is used with Becke–Johnson damping and without its three-body term. D4 has one, but its pair terms differ too, since they depend on charges and have other fitted numbers. In the binding between layers, chains or molecules, that difference outweighed the triples in about half of 38 crystals that we compared. For some elements the pairs' strength can change abruptly with the number of neighbours, which put steps of up to 75 meV per atom in the energies of their measured crystals as we scaled the cells. Such steps turned up with Cr, Mn, Fe, Co, Ni, Ge, Mo, Tc, Ru, Pd, In, Sn, W, Re, Tl and Pb, though seldom with some of them."}, "notes": ["The dispersion term of r²SCAN+D3 can change abruptly with an atom's number of neighbours. As we scaled measured crystals' cells, this put steps of up to 75 meV per atom in the energies of some with Mn. We didn't check this crystal or its elements' references for such a step. One could make its cell and energy wrong."], "caution": "Some of these results are doubtful; see the notes after them.", "values": {"volume_Å3_per_atom": 9.68, "density_g_per_cm3": 4.25, "formation_energy_eV_per_atom": -2.849, "band_gap_eV": 3.68, "least_direct_gap_eV": 3.72, "magnetic_order": "antiferromagnetic", "net_spin_moment_μB_per_formula_unit": 0.0, "largest_atomic_spin_moment_μB": 4.31}, "structure": {"cell": {"a": 11.569}, "sites": [["Mn", "24c", 0.125, 0, 0.25], ["Al", "16a", 0, 0, 0], ["Si", "24d", 0.375, 0, 0.25], ["O", "96h", 0.035, 0.0482, 0.6521]], "relaxed_in": "r²SCAN+D3", "starting_structure": "a measured one from the Crystallography Open Database", "before_relaxation": {"space_group": "Ia-3d", "cell": {"a": 11.615}, "sites": [["Mn", "24c", 0.125, 0, 0.25], ["Al", "16a", 0, 0, 0], ["Si", "24d", 0.375, 0, 0.25], ["O", "96h", 0.0348, 0.0479, 0.6523]]}}, "measured": ["Measured at 298 K: a = 11.615 Å (Rodehorst et al., American Mineralogist 87, 542, 2002; COD 9002692). The relaxed volume is 1.2% smaller. In the measured cell, the relaxed fractional coordinates put every atom within 0.01 Å of its measured place."], "notes_on_the_results": {"notes": ["Relaxed Mn₃Al₂Si₃O₁₂: space group Ia-3d, 80 atoms in the primitive cell, 9.68 Å³ per atom, 4.25 g/cm³", "Neighbours: Mn has 8 O (4 at 2.24 and 4 at 2.39 Å). Al has 6 O at 1.89 Å [AlO₆ octahedron]. Si has 4 O at 1.64 Å [SiO₄ tetrahedron, angles 101 to 114°]. O has 1 Si at 1.64 Å, 1 Al at 1.89 Å (Si–O–Al 133°) and 2 Mn at 2.24 and 2.39 Å. The shortest Mn–Si distance is 2.89 Å, Mn–Al 3.23 Å, Al–Si 3.23 Å, Mn–Mn 3.54 Å and Si–Si 3.54 Å.", "Formation energy: −2.849 eV per atom, from antiferromagnetic δ-Mn (space group Im-3m, not its usual form), fcc Al (space group Fm-3m), Si (space group Fd-3m) and O₂ molecules.", "D3's coefficients for Mn aren't steady in this crystal. As its lengths go from 85% to 102%, their change moves D3's energy by 31 meV per atom, by the program s-dftd3. In our tests of HSE06+D3, crystals in which it moved by over 8 meV per atom typically came out 2% larger in volume than in r²SCAN+rVV10, and others 3% smaller. So this cell and its energy may be false.", "Magnetism: antiferromagnetic, with no net moment. Spins are opposed in 2/3 of the Mn–Mn pairs at 3.54 Å. The moments within atomic spheres, whose radii are about 0.4 of each atom's shortest bond and so grow with it, are Mn ±4.31; O ±0.04 and 0.00 μB.", "This is the lowest state found from 21 collinear starts. On the structure relaxed from parallel spins, rougher runs with fewer k-points give the states these energies in meV per Mn, by the share of Mn–Mn pairs that are opposed: this order (2/3 at 3.54 Å, 1/3 at 5.41 Å, 2/3 at 5.78 Å and 2/3 at 6.47 Å), −6.6; 2/3 at 3.54 Å, 1/3 at 5.41 Å, all at 5.78 Å and half at 6.47 Å, −6.6; 2/3 at 3.54 Å, 5/12 at 5.41 Å, 2/3 at 5.78 Å and half at 6.47 Å, −6.0; 2/3 at 3.54 Å, 1/3 at 5.41 Å, 2/3 at 5.78 Å and 1/3 at 6.47 Å, −6.0; parallel, 0. With the full k-points, and relaxed only where that promised a gain, this state lies 6.6 meV per Mn below parallel spins. Relaxing this order promised next to no gain, so its structure is the one to which the parallel start relaxed. The list leaves out further states, from −5.6 up.", "Band gap (r²SCAN+D3): 3.68 eV, indirect, from H to Γ. The least direct gap is 3.72 eV, at Γ."], "on_the_method": {"caveats": ["D3's coefficients for Mn aren't steady in this crystal. As its lengths go from 85% to 102%, their change moves D3's energy by 31 meV per atom, by the program s-dftd3. In our tests of HSE06+D3, crystals in which it moved by over 8 meV per atom typically came out 2% larger in volume than in r²SCAN+rVV10, and others 3% smaller. So this cell and its energy may be false.", "D3's coefficients change steeply with this crystal's size, which may have given it a false cell, energy, modulus or magnetic order."]}}, "run_times": {"this_calculation": ["The learned potential PET-OMat, first guess at the structure, which DFT may not use (80 atoms): 19 s on 4 vCPUs (Intel Xeon).", "r²SCAN+D3 single point, 24 runs (spin-polarised): from 11 s (80 atoms, 2×2×2 k-mesh, light settings) to 71 s (80 atoms, 4×4×4 k-mesh) on 16 vCPUs, summing to 9.6 min.", "r²SCAN+D3 single point, 2 runs (80 atoms, 2×2×2 k-mesh, spin-polarised, light settings): 31 to 32 s each on 4 vCPUs (AMD EPYC).", "r²SCAN+D3 relaxation (80 atoms, 3×3×3 k-mesh, spin-polarised, 5 steps): 25 s on 16 vCPUs (AMD EPYC).", "r²SCAN+D3 single point with band energies, 2 runs (80 atoms, 4×4×4 k-mesh, spin-polarised): 99 s (bands at 14 k-points) and 2.0 min (bands at 24 k-points) on 16 vCPUs.", "s-dftd3, D3 dispersion energies at several volumes (80 atoms): 1 s on 4 vCPUs (AMD EPYC).", "Together these used 3.7 vCPU-hours."]}}